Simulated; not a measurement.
{"formula": "Rh3Pd2Ga3", "space_group": "Immm", "property": "optical response and colour of a metal", "method": {"name": "r²SCAN", "program": "dft", "known_error": "In our tests on 21 metals, its reflectance near 633 nm missed the measured one by 4 percentage points in the median, but by 19 to 28 in copper, TiN and AuAl₂, and in an earlier test by 38 in VN."}, "notes": ["The spectrum is that of independent particles, without local fields or spin–orbit coupling. The free electrons' damping isn't calculated, but taken as 0.1 eV. The transitions between bands are smeared by 0.1 eV, and their lifetimes, which would smooth peaks and dips, are left out.", "A reflectance is a flat surface's at normal incidence, and the colour is that of its mirror reflection in daylight. They and ε are means over polarisations. The film is free-standing and has that mean ε, and the sunlight is AM1.5G. The sphere is far smaller than the wavelength, and a value for a range is a mean over photon energy.", "The lowest plasmon is taken as the first energy at which ε₁ rises through zero with an ε₂ under 2, or under 5 if that zero is sharp. The strongest peak of energy loss can lie far higher. Over 8 eV ε₁ often grazes zero, so the plasmon can be many eV wide, and another zero could have counted. Its energy hasn't been tested against measurement."], "structure": {"cell": {"a": 2.993, "b": 4.318, "c": 17.304}, "sites": [["Rh", "2a", 0, 0, 0], ["Rh", "4j", 0.5, 0, 0.3816], ["Pd", "4i", 0, 0, 0.2362], ["Ga", "2c", 0.5, 0.5, 0], ["Ga", "4j", 0.5, 0, 0.1222]], "relaxed_in": "r²SCAN", "starting_structure": "a calculated one from the Alexandria database"}, "values": {"unscreened_plasma_energy_of_free_electrons_eV": 4.01, "least_unscreened_plasma_energy_over_polarisations_eV": 3.56, "polarisation_of_plasmon_and_onset": "along a", "lowest_plasmon_eV": 18.92, "interband_onset_eV": null, "reflectance_percent": {"450 nm": 50, "550 nm": 57, "633 nm": 59, "650 nm": 60}, "permittivity_at_633_nm": {"ε1": -5.1, "ε2": 21}, "interband_ε2": {"0.5 eV": 65, "0.75 eV": 49, "1 eV": 37, "1.25 eV": 31, "1.5 eV": 25, "2 eV": 20, "3 eV": 11, "5 eV": 5.8}, "plasmonic_quality_−ε1/ε2_at_633_nm": 0.24, "colour_CIELAB": {"L*": 80, "a*": 0, "b*": 7, "C*": 7}, "sunlight_absorbed_by_an_opaque_piece_percent": 39, "daylight_through_a_10_nm_film_percent": 25, "width_of_hyperbolic_range_eV": 0.0, "absorption_of_a_small_sphere_in_water_um2_per_um3": {"400 to 700 nm": 19, "700 to 1350 nm": 4.9}, "mean_interband_ε2_from_800_to_2500_nm": 40}, "ground_state": {"method": "r²SCAN", "program": "dft", "energy_above_hull_meV_per_atom": 44, "magnetic_order": "none"}, "notes_on_the_results": {"notes": ["The free electrons' plasma energy is 4.01 eV (4.6 along a, 3.6 along b and 3.8 along c). The plasmon is given for light polarised along a, where the crystal conducts best. That polarisation's ε₁ first rises through zero at 4.28 eV, but with an ε₂ of 6.1 that is too damped to count as a plasmon. The lowest zero that is sharp, or has little loss, is the plasmon at 18.92 eV.", "For light polarised along a, the ε₂ of the transitions between bands is already over 1 at 0.3 eV, the lowest energy that is looked at, so no onset is given. A clear window, in which it stays under 1 just above the plasmon, is looked for only where the plasmon lies under 5 eV.", "At 633 nm, depending on the polarisation, it reflects 61% along a, 57% along b and 60% along c, a contrast of 4 points.", "The absorption of a small sphere of it in water has no strong, clear peak between 0.5 and 5 eV, but rises to 56 μm² per μm³ by 5 eV. The sphere's plasmon needs ε₁ near −3.5 and a small ε₂.", "From 1.05 eV to 1.75 eV, ε₁ is negative for one polarisation and positive for another, and that is the widest of several such stretches. But to count as hyperbolic it has to be larger in size than ε₂ in both, and no such range is 0.05 eV wide. Within that stretch it comes nearest at 1.40 eV, where ε is −11 + 30i along a, −12 + 25i along b and 4.5 + 28i along c."]}, "run_times": {"this_property": ["r²SCAN single point with independent-particle optics (8 atoms, 512 k-points, 126 bands, k·p interpolation between the k-points): 2.5 min on 4 vCPUs (AMD EPYC)."]}}